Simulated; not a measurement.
{"material": "amorphous SiO₂/largely crystalline HfO₂ with an oxide layer of 75% V and 25% Zr", "family": "dipole layers between amorphous silica and largely crystalline hafnia", "design": {"dopant": "Zr", "codopant": "V", "share": 75}, "added_cations_1e14_per_cm2": {"V": 5.44, "Zr": 1.81}, "method": "Learned potentials made this structure. NEP89 quenched the two films, and PET-MAD relaxed them, and then, with every mass set to 25 u, melted the middle of the stack at 5000 K, held it at 3200 K for 4.5 ps, cooled it to 1400 K in 9 ps and then to 100 K, and relaxed it. r²SCAN at 500 eV (PAW, Γ point, dipole correction) then relaxed it for up to 12 steps, towards 0.12 eV/Å. Atoms tagged 0 stayed where the potentials put them, and those tagged 2 moved as one body. The undoped stacks' and crystalline oxides' values were calculated beforehand in the DFT code, with the same PAW files. A threshold shift is the vacuum step of a blank, which is the same stack with a layer of HfO₂, less this stack's.", "check_against_measurements": "This method missed its check: for six elements, differences between mean shifts were 0.32 V off, where 0.25 was allowed and predicting no change gives 0.44. That supports a large change's direction, and not its size. The other quantities are unchecked. No measured shift was compared for V. No measured shift was compared for Zr.", "limits": "There is no silicon channel, gate metal or fixed charge, and the layer was put at the interface by hand. The potentials have no explicit long-range electrostatics. PET-MAD's energies favour large dipoles more than r²SCAN's do, so it probably exaggerates differences between layers. The slab's free faces can set its gap. The melt's height is fixed by an assumed volume for each oxide, which the added thickness mostly repeats.", "note": "This is one small glass. Its step scatters from glass to glass by 0.6 to 1.2 V, depending on the layer, so only the mean of many is a prediction. A state's shares are as the DFT code divides it among the atoms, and another division would give other shares.", "zero_of_the_shifts": "The blank only adds HfO₂ to HfO₂, which should shift nothing, yet its vacuum step lies 0.26 ± 0.05 V from that of the stack with no layer, for an unknown cause. So the zero of these shifts is unsure by about that much, and those from the blank were mostly more negative than the measured ones. This layer's mean shift is negative from the blank and positive from the stack with no layer, so the calculation doesn't show which way it moves a threshold.", "threshold_shift_of_all_cells_V": {"mean": -0.141, "standard_error": 0.065, "cells": 125, "mean_from_the_stack_with_no_layer": 0.126}, "r2SCAN": {"vacuum_step_hafnia_less_silica_eV": -1.94, "slab_gap_eV": 2.292, "highest_filled_state_shares": {"Si": 0.0, "O": 0.95, "Hf": 0.05, "Zr": 0.0, "V": 0.0}, "lowest_empty_state_shares": {"Si": 0.0, "O": 0.23, "Hf": 0.02, "Zr": 0.01, "V": 0.74}, "threshold_shift_V": 0.023, "largest_force_left_eV_per_angstrom": 0.056, "dopants": {"V": {"effective_coordination_number": 3.57, "oxygen_bond_angstrom": 1.712, "share_of_its_oxygens_on_Si": 0.09, "share_of_its_oxygens_on_Hf": 0.48}, "Zr": {"effective_coordination_number": 5.02, "oxygen_bond_angstrom": 2.065, "share_of_its_oxygens_on_Si": 0.0, "share_of_its_oxygens_on_Hf": 0.4}}, "Si_O_Si_bridges": 47, "oxygens_on_one_Si": 2, "O_O_bonds": 0}, "structure_from_the_learned_potentials": {"cell_angstrom": [10.5, 10.5, 30.0], "elements": "Si Si O O Si O Si O O O O O Si O O O Si O O O O Si O O Si O O O O O Si O O O O O O Si O O Si O O O Si O O O O O O Si O Si O O O Si O Si Si O Si Si Si Si Si O Si O Si O O O O Hf O Hf O O Hf O O Hf Hf Hf O Hf Hf O Hf O O O O O O O O Hf Hf O O O Hf Hf O Hf O O O O O Hf O O Hf Hf O O O Hf O O O O O Hf O O O Hf Hf O O O O Hf Hf Hf O O O O O O O O O Zr O O O O O V Zr O V O O O V O V O O V O O V", "tags": "111011001010100101001111001110011000111011100111001000000111101000000110222122221111121121111222212122212212221121122211112111211122212211212121111111111111111111111111111", "positions_angstrom": [[0.157, 7.154, 13.059], [10.177, 4.579, 11.443], [9.24, 7.544, 10.163], [8.092, 8.083, 7.84], [0.223, 2.871, 9.141], [9.184, 7.82, 12.72], [3.524, 4.917, 7.865], [3.116, 3.634, 6.921], [10.163, 9.628, 11.048], [4.098, 6.416, 5.373], [4.282, 3.126, 11.486], [0.769, 2.7, 5.944], [1.126, 9.631, 11.713], [2.774, 8.664, 6.343], [2.64, 6.227, 7.506], [7.711, 1.408, 9.745], [5.498, 5.743, 6.006], [0.291, 4.289, 9.95], [1.29, 6.825, 5.418], [4.812, 10.078, 5.937], [4.598, 8.345, 9.925], [4.577, 4.478, 10.611], [0.392, 5.872, 12.088], [3.999, 0.382, 10.923], [6.309, 0.128, 6.132], [5.06, 5.32, 7.512], [4.964, 8.235, 12.397], [4.347, 5.946, 11.251], [3.511, 4.455, 9.391], [6.863, 2.955, 7.575], [2.055, 2.389, 6.9], [5.21, 1.99, 9.383], [1.233, 8.346, 12.736], [10.346, 6.828, 7.759], [1.585, 2.335, 8.459], [8.13, 5.674, 8.853], [1.085, 0.681, 12.306], [7.632, 0.759, 11.249], [6.222, 1.314, 11.83], [6.619, 6.899, 5.95], [10.364, 1.688, 11.83], [10.381, 1.737, 10.209], [6.718, 6.856, 10.812], [3.594, 10.123, 8.372], [2.75, 7.057, 6.112], [8.56, 4.857, 11.318], [6.172, 4.407, 10.219], [7.636, 9.604, 11.222], [6.418, 1.572, 5.372], [9.166, 7.465, 5.518], [8.847, 1.229, 12.21], [3.431, 10.082, 6.766], [10.021, 4.987, 6.007], [7.791, 7.989, 6.232], [2.642, 0.963, 6.402], [6.151, 4.342, 5.398], [6.517, 0.387, 7.717], [5.173, 7.342, 11.074], [0.258, 6.525, 14.576], [3.615, 9.657, 9.922], [4.905, 1.708, 10.962], [9.66, 3.036, 7.928], [7.416, 5.441, 10.31], [9.029, 7.041, 8.679], [10.364, 6.546, 6.148], [6.956, 3.012, 5.942], [6.589, 1.735, 8.602], [8.534, 3.008, 5.545], [9.867, 3.431, 6.353], [0.011, 3.241, 12.33], [8.935, 8.632, 11.321], [7.341, 9.453, 5.679], [5.962, 7.403, 24.622], [8.354, 9.152, 22.614], [3.154, 0.402, 24.569], [2.916, 1.83, 17.191], [5.633, 2.153, 22.81], [9.771, 0.399, 23.1], [5.962, 0.403, 24.622], [3.105, 9.154, 22.612], [0.255, 7.229, 19.35], [4.258, 0.293, 17.128], [1.698, 3.811, 20.692], [2.992, 2.228, 20.536], [0.254, 3.965, 19.276], [7.106, 9.152, 24.199], [1.474, 5.606, 18.986], [8.126, 2.31, 20.525], [4.52, 7.403, 23.095], [7.031, 3.912, 20.359], [2.682, 9.116, 20.602], [9.449, 5.585, 19.184], [9.183, 9.328, 18.852], [5.633, 5.652, 22.81], [3.104, 2.154, 22.612], [0.712, 0.4, 24.625], [3.104, 5.656, 22.613], [2.076, 1.634, 15.34], [8.402, 3.904, 24.574], [7.898, 5.695, 20.409], [1.858, 5.65, 24.2], [5.962, 3.904, 24.623], [0.383, 9.151, 22.812], [1.745, 0.485, 20.539], [7.107, 5.652, 24.2], [1.857, 2.15, 24.2], [5.182, 5.332, 16.419], [7.107, 2.152, 24.2], [0.712, 3.901, 24.628], [3.153, 3.903, 24.568], [6.938, 0.667, 20.398], [4.197, 7.374, 20.972], [8.354, 2.154, 22.615], [5.447, 7.491, 19.325], [7.811, 3.095, 16.417], [3.154, 7.403, 24.571], [9.77, 7.4, 23.1], [4.521, 3.904, 23.096], [4.274, 0.391, 20.931], [10.311, 4.241, 16.954], [9.597, 3.778, 20.991], [2.914, 5.544, 20.538], [0.382, 5.651, 22.813], [0.435, 9.959, 14.746], [10.442, 7.132, 17.205], [9.443, 7.569, 20.89], [0.382, 2.151, 22.815], [5.301, 0.344, 19.055], [4.16, 3.91, 21.029], [3.984, 9.133, 19.061], [0.714, 7.4, 24.625], [1.859, 9.149, 24.199], [9.77, 3.9, 23.101], [9.57, 0.572, 17.106], [8.403, 7.403, 24.574], [8.403, 0.401, 24.572], [9.53, 0.417, 20.842], [8.024, 9.242, 20.557], [4.522, 0.404, 23.097], [0.297, 0.347, 19.079], [5.632, 9.154, 22.809], [1.695, 7.296, 20.823], [8.354, 5.655, 22.615], [3.682, 8.931, 14.976], [4.172, 2.071, 18.894], [8.482, 5.94, 15.875], [9.311, 2.413, 18.775], [6.916, 0.725, 17.618], [5.138, 7.925, 17.248], [3.366, 8.925, 16.878], [9.976, 2.098, 15.302], [1.616, 0.075, 17.21], [3.598, 6.386, 13.96], [2.16, 9.294, 10.519], [2.984, 3.901, 16.98], [9.269, 2.664, 16.786], [6.663, 6.795, 16.477], [2.763, 6.812, 16.766], [0.646, 0.707, 15.684], [6.914, 6.297, 18.554], [7.717, 8.804, 16.44], [6.882, 7.462, 20.833], [3.69, 5.44, 17.188], [6.663, 9.167, 18.969], [4.505, 7.68, 14.008], [4.166, 5.799, 18.894], [6.049, 7.255, 14.662], [8.06, 10.003, 17.509], [1.432, 2.207, 18.638], [1.213, 9.018, 19.092], [10.117, 5.933, 16.119]]}, "structure_after_r2SCAN": {"cell_angstrom": [10.5, 10.5, 30.0], "elements": "Si Si O O Si O Si O O O O O Si O O O Si O O O O Si O O Si O O O O O Si O O O O O O Si O O Si O O O Si O O O O O O Si O Si O O O Si O Si Si O Si Si Si Si Si O Si O Si O O O O Hf O Hf O O Hf O O Hf Hf Hf O Hf Hf O Hf O O O O O O O O Hf Hf O O O Hf Hf O Hf O O O O O Hf O O Hf Hf O O O Hf O O O O O Hf O O O Hf Hf O O O O Hf Hf Hf O O O O O O O O O Zr O O O O O V Zr O V O O O V O V O O V O O V", "tags": "111011001010100101001111001110011000111011100111001000000111101000000110222122221111121121111222212122212212221121122211112111211122212211212121111111111111111111111111111", "positions_angstrom": [[0.109, 7.25, 13.108], [10.16, 4.622, 11.476], [9.224, 7.548, 10.169], [8.092, 8.083, 7.84], [0.228, 2.907, 9.144], [9.138, 7.882, 12.725], [3.524, 4.917, 7.865], [3.116, 3.634, 6.921], [10.13, 9.653, 11.02], [4.098, 6.416, 5.373], [4.256, 3.119, 11.482], [0.769, 2.7, 5.944], [1.087, 9.683, 11.693], [2.774, 8.664, 6.343], [2.64, 6.227, 7.506], [7.708, 1.425, 9.748], [5.498, 5.743, 6.006], [0.292, 4.323, 9.984], [1.29, 6.825, 5.418], [4.812, 10.078, 5.937], [4.527, 8.305, 9.974], [4.561, 4.492, 10.64], [0.336, 5.902, 12.219], [3.999, 0.368, 10.917], [6.309, 0.128, 6.132], [5.06, 5.32, 7.512], [4.98, 8.282, 12.437], [4.347, 5.929, 11.374], [3.507, 4.513, 9.412], [6.863, 2.955, 7.575], [2.055, 2.389, 6.9], [5.206, 1.992, 9.379], [1.177, 8.45, 12.78], [10.346, 6.828, 7.759], [1.585, 2.335, 8.459], [8.13, 5.674, 8.853], [1.061, 0.723, 12.28], [7.614, 0.776, 11.246], [6.204, 1.328, 11.827], [6.619, 6.899, 5.95], [10.336, 1.729, 11.826], [10.359, 1.779, 10.211], [6.688, 6.872, 10.824], [3.594, 10.123, 8.372], [2.75, 7.057, 6.112], [8.546, 4.894, 11.322], [6.15, 4.428, 10.229], [7.607, 9.625, 11.21], [6.418, 1.572, 5.372], [9.166, 7.465, 5.518], [8.826, 1.247, 12.212], [3.431, 10.082, 6.766], [10.021, 4.987, 6.007], [7.791, 7.989, 6.232], [2.642, 0.963, 6.402], [6.151, 4.342, 5.398], [6.517, 0.387, 7.717], [5.143, 7.338, 11.136], [0.229, 6.83, 14.694], [3.588, 9.648, 9.919], [4.887, 1.708, 10.952], [9.66, 3.036, 7.928], [7.397, 5.462, 10.307], [9.029, 7.041, 8.679], [10.364, 6.546, 6.148], [6.956, 3.012, 5.942], [6.589, 1.735, 8.602], [8.534, 3.008, 5.545], [9.867, 3.431, 6.353], [-0.027, 3.272, 12.35], [8.904, 8.657, 11.303], [7.341, 9.453, 5.679], [5.935, 8.265, 24.857], [8.328, 10.014, 22.85], [3.128, 1.264, 24.804], [2.842, 2.664, 17.394], [5.606, 3.014, 23.046], [9.744, 1.26, 23.335], [5.935, 1.265, 24.857], [3.078, 10.015, 22.848], [0.243, 8.073, 19.548], [4.218, 1.149, 17.261], [1.67, 4.644, 20.914], [2.968, 3.065, 20.767], [0.222, 4.797, 19.504], [7.079, 10.014, 24.434], [1.451, 6.434, 19.211], [8.084, 3.172, 20.773], [4.493, 8.264, 23.33], [7.001, 4.776, 20.62], [2.696, 9.951, 20.81], [9.427, 6.441, 19.396], [9.192, 10.08, 19.097], [5.606, 6.514, 23.045], [3.077, 3.015, 22.848], [0.686, 1.261, 24.86], [3.077, 6.517, 22.848], [1.918, 2.543, 15.59], [8.376, 4.765, 24.809], [7.904, 6.538, 20.658], [1.831, 6.511, 24.435], [5.935, 4.765, 24.859], [0.356, 10.013, 23.047], [1.735, 1.317, 20.778], [7.08, 6.513, 24.436], [1.831, 3.012, 24.435], [5.173, 6.123, 16.725], [7.08, 3.013, 24.436], [0.685, 4.762, 24.863], [3.126, 4.764, 24.803], [6.92, 1.533, 20.552], [4.184, 8.252, 21.2], [8.327, 3.015, 22.851], [5.439, 8.335, 19.549], [7.716, 3.975, 16.76], [3.127, 8.264, 24.806], [9.743, 8.262, 23.336], [4.494, 4.765, 23.331], [4.272, 1.235, 21.152], [10.264, 4.981, 17.227], [9.559, 4.661, 21.222], [2.878, 6.382, 20.77], [0.355, 6.512, 23.048], [0.433, 10.808, 14.94], [10.505, 7.842, 17.335], [9.437, 8.404, 21.129], [0.355, 3.012, 23.05], [5.273, 1.192, 19.237], [4.129, 4.757, 21.256], [4.0, 9.982, 19.245], [0.687, 8.262, 24.86], [1.832, 10.011, 24.434], [9.743, 4.762, 23.336], [9.528, 1.364, 17.418], [8.376, 8.264, 24.81], [8.376, 1.263, 24.808], [9.504, 1.244, 21.079], [8.027, 10.073, 20.794], [4.495, 1.266, 23.332], [0.288, 1.147, 19.321], [5.606, 10.015, 23.044], [1.674, 8.136, 21.034], [8.327, 6.516, 22.85], [3.802, 9.539, 15.027], [4.116, 2.877, 19.102], [8.47, 6.672, 16.108], [9.239, 3.263, 19.031], [6.866, 1.473, 17.757], [5.203, 8.776, 17.436], [3.498, 9.743, 16.926], [9.778, 2.846, 15.578], [1.581, 0.908, 17.419], [3.682, 6.862, 14.376], [2.122, 9.32, 10.511], [2.913, 4.759, 17.245], [9.152, 3.437, 17.08], [6.691, 7.533, 16.724], [2.786, 7.685, 16.998], [0.551, 1.522, 15.939], [6.888, 7.11, 18.798], [7.753, 9.54, 16.691], [6.865, 8.311, 21.062], [3.657, 6.281, 17.436], [6.693, 9.999, 19.179], [4.566, 8.155, 14.145], [4.132, 6.671, 19.138], [6.107, 7.89, 14.863], [8.011, 10.746, 17.772], [1.377, 3.026, 18.873], [1.22, 9.851, 19.321], [10.107, 6.591, 16.333]]}, "run_times": ["melt and quench of 2 cells with the learned potential PET-MAD, 64 runs (171 atoms): 2,370 to 6,006 s each on 4 vCPUs (AMD EPYC, Intel Xeon).", "r²SCAN relaxation, 128 runs (171 atoms): 114 to 1,258 s each on 16 vCPUs (AMD EPYC, Intel Xeon).", "HSE06 single point, 3 runs (171 atoms): 1,173 to 1,382 s each on 16 vCPUs (Intel Xeon)."]}